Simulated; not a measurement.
{"formula": "Au8GaSb2", "space_group": "C2/m", "property": "orbital make-up of the electronic states", "method": {"name": "r²SCAN, with Löwdin's projections of the states", "program": "our DFT code", "known_error": "In our tests on 61 crystals, our DFT code and VASP agreed within 0.05 eV on a centre and 1 point on a share nine times in ten, but another choice of orbitals often changes a share by 10 to 60% of itself, and typically moves a centre by 0.1 eV, or by 0.3 for an early metal's d and 0.7 for a metal's p."}, "notes": ["Our DFT code projects the states on free atoms' orbitals, made orthogonal by Löwdin's method, and our own script averages over energy, so counts and shares are approximate.", "A shell's centre is the mean energy of the middle 80% of its filled states, over all its element's atoms, and its marks are the means around their 10% and 90% points. Its count includes its share of the bonds, so a formally empty shell has one too.", "Energies are from the Fermi level, and states are counted down to −12 eV, or −17 for Ga 4s, Ga 4p, Sb 5s and Sb 5p. A shell may have gaps between its marks, so its centre is a mean and needn't be a level. Weight in a distant band can pull a mark far out, and the centre too.", "Densities of states are of both spins, and are converged to about 5%, except beside narrow peaks and in dips. Those at the Fermi level are averaged over about 0.1 eV, so beside a steep edge they take in its tail.", "The rest of the states lies in shells that aren't named, such as most elements' outer s, or in no orbital, as between the atoms. Most metals' empty p shells aren't projected on, so their neighbours' counts and shares take in part of that weight.", "These states are calculated without spin–orbit coupling, which would split Au 5d and Sb 5p."], "values": {"filled_shells": {"Au 5d": {"electrons_per_atom": 9.7, "centre_eV": -4.53, "lower_mark_eV": -6.2, "upper_mark_eV": -2.7}, "Ga 4s": {"electrons_per_atom": 1.5, "centre_eV": -6.07, "lower_mark_eV": -8.6, "upper_mark_eV": -1.0}, "Ga 4p": {"electrons_per_atom": 2.0, "centre_eV": -3.97, "lower_mark_eV": -7.7, "upper_mark_eV": -0.6}, "Sb 5s": {"electrons_per_atom": 1.8, "centre_eV": -9.48, "lower_mark_eV": -11.4, "upper_mark_eV": -2.5}, "Sb 5p": {"electrons_per_atom": 3.3, "centre_eV": -3.73, "lower_mark_eV": -6.8, "upper_mark_eV": -0.5}}, "states_at_the_fermi_level_per_eV_per_atom": 0.36, "mean_states_per_eV_per_atom_in_ranges_from_the_fermi_level": {"−1.5 to 0 eV": 0.36, "−0.3 to 0 eV": 0.37, "0 to 0.3 eV": 0.35, "0 to 1.5 eV": 0.34}, "shares_at_the_fermi_level_percent": {"Sb 5p": 33, "Au 5d": 21, "Ga 4p": 9, "Ga 4s": 4, "Sb 5s": 2, "the rest": 30}, "states_at_the_fermi_level_per_eV_per_atom_of_its_element": {"Au 5d": 0.1, "Ga 4s": 0.17, "Ga 4p": 0.36, "Sb 5s": 0.042, "Sb 5p": 0.65}}, "structure": {"cell": {"a": 18.418, "b": 3.739, "c": 6.653, "beta": 95.6}, "sites": [["Au", "4i", 0.0768, 0, 0.4583], ["Au", "4i", 0.1798, 0, 0.1772], ["Au", "4i", 0.3076, 0, 0.5058], ["Au", "4i", 0.4811, 0, 0.2588], ["Ga", "2a", 0, 0, 0], ["Sb", "4i", 0.3376, 0, 0.1116]], "relaxed_in": "r²SCAN", "starting_structure": "a calculated one from the Alexandria database"}, "ground_state": {"method": "r²SCAN", "program": "our DFT code", "energy_above_hull_meV_per_atom": 69, "magnetic_order": "none"}, "notes_on_the_results": {"notes": ["Within 1.5 eV of the Fermi level the density of states, per eV and atom and averaged over about 0.1 eV, is highest (0.42) at the lower end of that range. Within 1.5 eV of the Fermi level it is lowest (0.28) at +0.50 eV."]}, "run_times": {"this_property": ["Our DFT code, r²SCAN single point with density of states (11 atoms, 600 k-points, 3,240-point k-mesh for the density of states): 3.2 min on 16 vCPUs (Intel Xeon)."]}}